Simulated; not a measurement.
{"formula": "YIn", "space_group": "Cmcm", "property": "optical response and colour of a metal", "method": {"name": "r²SCAN", "program": "dft", "known_error": "In our tests on 21 metals, its reflectance near 633 nm missed the measured one by 4 percentage points in the median, but by 19 to 28 in copper, TiN and AuAl₂, and in an earlier test by 38 in VN."}, "notes": ["The spectrum is that of independent particles, without local fields or spin–orbit coupling. The free electrons' damping isn't calculated, but taken as 0.1 eV. The transitions between bands are smeared by 0.1 eV, and their lifetimes, which would smooth peaks and dips, are left out.", "A reflectance is a flat surface's at normal incidence, and the colour is that of its mirror reflection in daylight. They and ε are means over polarisations. The film is free-standing and has that mean ε, and the sunlight is AM1.5G. The sphere is far smaller than the wavelength, and a value for a range is a mean over photon energy.", "These are the figures of the magnetic order that is given, and can change much with that order. The plasma energy and colour can be far off if the moments are false.", "The lowest plasmon is taken as the first energy at which ε₁ rises through zero with an ε₂ under 2, or under 5 if that zero is sharp. The strongest peak of energy loss can lie far higher. Over 8 eV ε₁ often grazes zero, so the plasmon can be many eV wide, and another zero could have counted. Its energy hasn't been tested against measurement."], "caution": "The crystal's structure or ground state is in some doubt; see the notes after the results.", "structure": {"cell": {"a": 4.546, "b": 11.43, "c": 4.36}, "sites": [["Y", "4c", 0, 0.137, 0.25], ["In", "4c", 0, 0.4163, 0.25]], "relaxed_in": "r²SCAN", "starting_structure": "a calculated one from the Alexandria database"}, "values": {"unscreened_plasma_energy_of_free_electrons_eV": 3.23, "least_unscreened_plasma_energy_over_polarisations_eV": 2.57, "polarisation_of_plasmon_and_onset": "along c", "lowest_plasmon_eV": 12.13, "interband_onset_eV": null, "reflectance_percent": {"450 nm": 35, "550 nm": 44, "633 nm": 44, "650 nm": 46}, "permittivity_at_633_nm": {"ε1": -0.12, "ε2": 11}, "interband_ε2": {"0.5 eV": 34, "0.75 eV": 24, "1 eV": 21, "1.25 eV": 23, "1.5 eV": 18, "2 eV": 11, "3 eV": 9.7, "5 eV": 11}, "plasmonic_quality_−ε1/ε2_at_633_nm": 0.01, "colour_CIELAB": {"L*": 71, "a*": 0, "b*": 9, "C*": 9}, "sunlight_absorbed_by_an_opaque_piece_percent": 51, "daylight_through_a_10_nm_film_percent": 40, "width_of_hyperbolic_range_eV": 0.0, "absorption_of_a_small_sphere_in_water_um2_per_um3": {"400 to 700 nm": 20, "700 to 1350 nm": 7.6}, "mean_interband_ε2_from_800_to_2500_nm": 23}, "ground_state": {"method": "r²SCAN", "program": "dft", "energy_above_hull_meV_per_atom": 0, "magnetic_order": "ferromagnetic", "kind_of_order_is_decided_in_this_method": false}, "notes_on_the_results": {"notes": ["The free electrons' plasma energy is 3.23 eV (3.3 along a, 2.6 along b and 3.7 along c). The plasmon is given for light polarised along c, where the crystal conducts best. That polarisation's ε₁ first rises through zero at 1.11 eV, but with an ε₂ of 25 that is too damped to count as a plasmon. The lowest zero that is sharp, or has little loss, is the plasmon at 12.13 eV.", "Up to 8 eV, the mean ε₂ of the transitions between bands has a local peak of 12 at 4.8 eV. For light polarised along c, the ε₂ of the transitions between bands is already over 1 at 0.3 eV, the lowest energy that is looked at, so no onset is given. A clear window, in which it stays under 1 just above the plasmon, is looked for only where the plasmon lies under 5 eV.", "At 633 nm, by axis, ε is 4.5 + 11i along a, −5.2 + 15i along b and 0.28 + 7.9i along c. Depending on the polarisation, it reflects 39% along a, 57% along b and 37% along c, a contrast of 20 points.", "Between 0.5 and 5 eV, a small sphere of it in water absorbs with its most prominent peak at 3.60 eV, where its cross-section for each volume is 31 μm² per μm³ and ε is 2.3 + 6.8i. By 5 eV that cross-section has risen further, to 47. The sphere's plasmon needs ε₁ near −3.5 and a small ε₂.", "From 0.35 eV to 2.53 eV, ε₁ is negative for one polarisation and positive for another, and that is the widest of several such stretches. But to count as hyperbolic it has to be larger in size than ε₂ in both, and no such range is 0.05 eV wide. Within that stretch it comes nearest at 2.38 eV, where ε is 1.2 + 9.8i along a, −2.9 + 7.4i along b and 3.3 + 8.4i along c.", "The remaining notes are on the crystal's structure and ground state.", "The magnetic order is undecided, since the lowest states are too close to rank with confidence. DFT often gives a metal weak moments that the real one lacks, so this one's may not be real."]}, "run_times": {"this_property": ["r²SCAN single point with independent-particle optics (4 atoms, 1,944 k-points, 972-point k-mesh for the optics, 68 bands, k·p interpolation between the k-points, spin-polarised): 37 s on 16 vCPUs (AMD EPYC)."]}}